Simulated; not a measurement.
{"formula": "Tl2Ru2O7", "space_group": "Fd-3m", "property": "refractive index and optical absorption", "method": {"name": "r²SCAN by independent particles, moved to HSE06's gap, without excitons, local fields, phonons or spin–orbit coupling", "program": "dft"}, "notes": ["Coordinates of k are in the reciprocal axes of the conventional cell.", "The remaining notes are on the crystal's structure and ground state.", "The magnetic orders were compared without spin–orbit coupling, which is strong on Ru, and can change which is lowest.", "r²SCAN can choose the wrong magnetic order, or give one to a crystal that really has none."], "caution": "Some of these results are doubtful; see the notes after them.", "structure": {"origin_choice": 2, "cell": {"a": 10.217}, "sites": [["Tl", "16c", 0, 0, 0], ["Ru", "16d", 0.5, 0.5, 0.5], ["O", "8a", 0.125, 0.125, 0.125], ["O", "48f", 0.4244, 0.125, 0.125]], "relaxed_in": "r²SCAN", "starting_structure": "a calculated one from the Materials Project"}, "values": {"refractive_index_at_589_nm": null, "onset_of_direct_absorption_at_1_per_μm_eV": null}, "ground_state": {"method": "r²SCAN", "program": "dft", "energy_above_hull_meV_per_atom": 0, "magnetic_order": "antiferromagnetic", "kind_of_order_is_decided_in_this_method": false}, "notes_on_the_results": {"notes": ["The unshifted direct gap is under 0.15 eV. The dipoles grow as one over that gap, and a shift doesn't shrink them, so the absorption near the edge can be far too high. So none of the figures in these notes is given as a value.", "Optical spectrum by independent particles, in the DFT code with r²SCAN, without excitons, local fields, phonons or spin–orbit coupling. Every transition is moved up by 0.99 eV, which makes the least direct gap 1.13 eV, as in HSE06. The band gap in HSE06 is 1.10 eV, and without phonons nothing is absorbed between the two.", "The transition across r²SCAN's least direct gap, at a point near k = (0.97, 0.2, 0.01), is weak: its Kane energy 2|p|²/m is 0.09 eV, as a mean over polarisations. No transition at that point up to 3.0 eV higher has a mean Kane energy of 1 eV. But absorption is strong just above that gap, from transitions at other k-points, so this one doesn't describe the edge, which is given no Kane energy.", "Averaged over polarisations, absorption reaches 1 per μm (10⁴ cm⁻¹) at 1.13 eV, which is 0.04 eV above the band gap of 1.10 eV, and 10 per μm at 1.14 eV. At 589 nm (2.10 eV) it is 30 per μm.", "Up to 8 eV, the mean ε₂ has 5 peaks, of which the lowest in energy and the most prominent are 30 at 1.4 eV, 16 at 2.5 eV, 8.7 at 3.4 eV and 9.7 at 4.3 eV.", "With the ions held, the mean permittivity is 17.96 in the static limit, for a long-wave index of 4.24 and a birefringence of 0.302. At 589 nm the mean refractive index is 3.38, with a birefringence of 0.070. That photon's energy lies above the direct gap, so the index there is the real part of a complex one, and can change fast with the wavelength. The mean index rises by 0.7937 from 656 to 486 nm, for an Abbe number of 3.0, which doesn't count, since the crystal absorbs at or near those wavelengths.", "Sunlight (AM1.5G) offers 44.3 mA/cm² above the band gap of 1.10 eV, of which a film 500 nm thick on a mirror, with no reflection at its front, absorbs 43.4. With only the radiative loss of a perfect absorber with that gap, the film's efficiency would be 32.0%.", "The shift exceeds the gap that it corrects, so the strength of the absorption near the edge is uncertain. In a magnet one shift for all transitions is crude, and those within an ion's own shell, which colour many such crystals, are missing. Its magnetic order, with its orbitals, has less symmetry than the given structure, and so adds to any difference between polarisations. Domains, or warmth, would average that part out. With Tl, spin–orbit coupling could lower the edge by anything from almost nothing to about 1.2 eV, depending on which states form it. If p, d or f levels of Tl form a band edge, spin–orbit coupling mixes them, which can brighten a weak or forbidden transition, though not one that parity forbids.", "The order of its spins splits polarisations that the given structure makes alike, so the spread of the onsets is unsure, and the birefringence may owe something to that order.", "HSE06 can hold up moments and open a false gap in a compound of a 4d or 5d metal that is really a metal, as many ruthenates and molybdates are.", "The remaining notes are on the crystal's structure and ground state.", "The magnetic order is undecided, since the states that were compared may fill their orbitals differently.", "In its magnetic order, a distortion shifts atoms by up to 0.03 Å, which is averaged out in the structure that is given.", "Without a U, the gap in r²SCAN of a compound with moments on an open d shell can be several times too narrow."], "on_the_method": {"known_error": "Our tests don't cover a spectrum that fails its checks."}}, "run_times": {"this_property": ["HSE06 single point with band energies (22 atoms, 3×3×3 k-mesh, bands at 10 k-points, spin-polarised): 63 s on 16 vCPUs (AMD EPYC).", "r²SCAN single point with independent-particle optics, 2 runs (22 atoms, 5×5×5 k-mesh, spin-polarised): 38 s (1 k-point for the optics, 46 empty bands) and 8.1 min (81 empty bands) on 16 vCPUs (AMD EPYC).", "Together these used 2.6 vCPU-hours."]}}